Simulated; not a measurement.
{"formula": "CaGeO3", "space_group": "Pnma", "property": "phonon spectrum", "method": {"name": "harmonic phonons by finite displacements in r²SCAN", "program": "The DFT code for the forces and phonopy 4.13 for the interpolation, with our own scripts for the force constants and sums", "known_error": "In our tests of r²SCAN on insulators without moments, the highest optical frequency at Γ, without any longitudinal shift, was typically 1.3% from the measured one (91 crystals) and the entropy at 298 K 1.2% (62), with nine in ten within about 6 and 4%, but one soft polar mode was 30% too low."}, "notes": ["The force constants are from frozen waves at 8 distinct wavevectors, on a superlattice that is at least 10 Å across.", "The LO–TO splitting is from Born charges and ε∞ found by perturbation theory with r²SCAN.", "The sums over the modes are given whether or not the crystal survives to each temperature, and leave out anharmonicity and thermal expansion.", "An instability between the calculated wavevectors could be missed, as could a weak one to a uniform strain.", "The Debye temperature is that of a Debye spectrum with the same mean frequency, and can lie far from the usual one, which rests on the sound waves.", "The dispersion's lines are in the reciprocal axes of the conventional cell, and run from Γ up to the wave that doubles the primitive cell. A point with * is interpolated, which is least sure for the lowest branches, and can make a real mode imaginary. At ζ = 0 the longitudinal modes have their shift for that direction.", "Wavevectors q are in the reciprocal axes of the conventional cell.", "The remaining notes are on the crystal's structure and ground state.", "A real form can lie above another if it is made at high pressure or temperature. DFT can also misrank two forms, as r²SCAN puts rutile above anatase, and hcp Co above bcc.", "The gap in r²SCAN is typically 20 to 30% too narrow, by our tests."], "structure": {"cell": {"a": 5.285, "b": 7.449, "c": 5.261}, "sites": [["Ca", "4c", 0.035, 0.25, 0.493], ["Ge", "4a", 0, 0, 0], ["O", "4c", 0.4882, 0.25, 0.5676], ["O", "8d", 0.2145, 0.5351, 0.7136]], "relaxed_in": "r²SCAN", "starting_structure": "a calculated one from the Materials Project"}, "values": {"has_imaginary_modes": false, "highest_frequency_cm-1": 794, "optical_frequencies_at_gamma_cm-1": [150, 159, 164, 169, 173, 182, 187, 194, 194, 196, 210, 221, 231, 234, 237, 246, 263, 264, 267, 281, 286, 287, 287, 289, 308, 329, 331, 337, 345, 347, 354, 365, 378, 381, 384, 386, 404, 408, 437, 441, 452, 454, 463, 473, 492, 501, 524, 542, 620, 624, 633, 644, 654, 664, 726, 760, 794], "frequencies_at_zone_boundary_cm-1": {"q = (0, 1/2, 0)": [105, 105, 108, 108, 164, 164, 176, 176, 183, 183, 193, 193, 209, 209, 227, 227, 244, 244, 247, 247, 259, 259, 273, 273, 296, 296, 298, 298, 321, 321, 345, 345, 370, 370, 376, 376, 384, 384, 397, 397, 444, 444, 452, 452, 486, 486, 509, 509, 536, 536, 538, 538, 629, 629, 654, 654, 747, 747, 784, 784], "q = (0, 0, 1/2)": [113, 113, 140, 140, 148, 148, 170, 170, 175, 175, 203, 203, 224, 224, 230, 230, 238, 238, 242, 242, 259, 259, 280, 280, 297, 297, 302, 302, 339, 339, 344, 344, 354, 354, 372, 372, 387, 387, 417, 417, 436, 436, 441, 441, 523, 523, 530, 530, 554, 554, 554, 554, 570, 570, 641, 641, 761, 761, 780, 780], "q = (0, 1/2, 1/2)": [113, 113, 134, 134, 139, 139, 168, 168, 181, 181, 188, 188, 227, 227, 235, 235, 246, 246, 255, 255, 276, 276, 280, 280, 285, 285, 300, 300, 323, 323, 344, 344, 360, 360, 364, 364, 384, 384, 399, 399, 437, 437, 448, 448, 542, 542, 542, 542, 552, 552, 569, 569, 571, 571, 584, 584, 778, 778, 780, 780], "q = (1/2, 0, 1/2)": [116, 116, 149, 149, 154, 154, 177, 177, 181, 181, 189, 189, 197, 197, 200, 200, 208, 208, 268, 268, 285, 285, 289, 289, 298, 298, 307, 307, 337, 337, 353, 353, 362, 362, 398, 398, 409, 409, 413, 413, 453, 453, 455, 455, 459, 459, 522, 522, 543, 543, 616, 616, 638, 638, 642, 642, 721, 721, 763, 763], "q = (1/2, 0, 0)": [120, 120, 148, 148, 149, 149, 165, 165, 167, 167, 201, 201, 210, 210, 230, 230, 240, 240, 263, 263, 273, 273, 285, 285, 299, 299, 318, 318, 336, 336, 346, 346, 352, 352, 371, 371, 377, 377, 415, 415, 434, 434, 469, 469, 495, 495, 526, 526, 540, 540, 567, 567, 596, 596, 641, 641, 757, 757, 777, 777], "q = (1/2, 1/2, 0)": [123, 123, 123, 123, 148, 148, 148, 148, 182, 182, 182, 182, 237, 237, 237, 237, 260, 260, 260, 260, 286, 286, 286, 286, 307, 307, 307, 307, 320, 320, 320, 320, 353, 353, 353, 353, 413, 413, 413, 413, 441, 441, 441, 441, 517, 517, 517, 517, 573, 573, 573, 573, 586, 586, 586, 586, 777, 777, 777, 777], "q = (1/2, 1/2, 1/2)": [145, 145, 145, 145, 153, 153, 153, 153, 179, 179, 179, 179, 202, 202, 202, 202, 258, 258, 258, 258, 274, 274, 274, 274, 322, 322, 322, 322, 346, 346, 346, 346, 375, 375, 375, 375, 394, 394, 394, 394, 443, 443, 443, 443, 532, 532, 532, 532, 552, 552, 552, 552, 628, 628, 628, 628, 757, 757, 757, 757]}, "dispersion_cm-1": {"(ζ, 0, 0)": {"ζ = 0": [0, 0, 0, 150, 159, 164, 173, 175, 182, 187, 194, 194, 196, 210, 221, 231, 237, 241, 246, 263, 267, 269, 281, 286, 287, 287, 309, 313, 329, 337, 345, 347, 354, 365, 378, 381, 384, 386, 404, 408, 437, 441, 452, 454, 463, 468, 492, 500, 501, 524, 559, 620, 624, 644, 654, 664, 726, 753, 760, 794], "ζ = 1/4*": [67, 82, 113, 146, 154, 158, 162, 171, 187, 194, 195, 205, 210, 210, 212, 217, 232, 238, 253, 261, 266, 272, 279, 288, 303, 306, 312, 323, 327, 327, 341, 343, 362, 364, 375, 378, 381, 382, 392, 427, 430, 447, 456, 477, 481, 485, 488, 501, 524, 529, 553, 585, 623, 633, 648, 649, 750, 754, 759, 790], "ζ = 1/2": [120, 120, 148, 148, 149, 149, 165, 165, 167, 167, 201, 201, 210, 210, 230, 230, 240, 240, 263, 263, 273, 273, 285, 285, 299, 299, 318, 318, 336, 336, 346, 346, 352, 352, 371, 371, 377, 377, 415, 415, 434, 434, 469, 469, 495, 495, 526, 526, 540, 540, 567, 567, 596, 596, 641, 641, 757, 757, 777, 777]}, "(0, ζ, 0)": {"ζ = 0": [0, 0, 0, 150, 159, 164, 169, 175, 182, 187, 194, 194, 196, 210, 231, 234, 236, 237, 246, 263, 264, 267, 281, 287, 287, 289, 309, 320, 331, 337, 345, 347, 350, 354, 365, 381, 384, 386, 404, 408, 437, 441, 452, 454, 463, 473, 492, 501, 524, 533, 542, 624, 625, 633, 644, 664, 726, 760, 763, 794], "ζ = 1/4*": [56, 59, 88, 139, 142, 170, 171, 177, 181, 186, 191, 202, 211, 223, 227, 230, 234, 238, 240, 246, 262, 266, 284, 285, 287, 291, 292, 322, 326, 330, 336, 358, 358, 360, 363, 384, 384, 387, 399, 404, 439, 449, 450, 459, 474, 476, 497, 498, 520, 534, 540, 598, 626, 632, 647, 661, 733, 759, 770, 792], "ζ = 1/2": [105, 105, 108, 108, 164, 164, 176, 176, 183, 183, 193, 193, 209, 209, 227, 227, 244, 244, 247, 247, 259, 259, 273, 273, 296, 296, 298, 298, 321, 321, 345, 345, 370, 370, 376, 376, 384, 384, 397, 397, 444, 444, 452, 452, 486, 486, 509, 509, 536, 536, 538, 538, 629, 629, 654, 654, 747, 747, 784, 784]}, "(0, 0, ζ)": {"ζ = 0": [0, 0, 0, 150, 159, 166, 169, 173, 182, 187, 194, 194, 196, 210, 221, 231, 234, 241, 246, 263, 264, 267, 281, 286, 287, 289, 308, 329, 331, 333, 337, 347, 352, 354, 365, 378, 381, 386, 404, 405, 437, 441, 452, 454, 463, 473, 492, 501, 524, 542, 564, 620, 624, 633, 644, 654, 726, 760, 761, 794], "ζ = 1/4*": [66, 78, 118, 151, 156, 158, 168, 171, 172, 192, 202, 202, 202, 206, 210, 218, 227, 233, 248, 251, 268, 273, 280, 288, 297, 300, 314, 323, 328, 334, 335, 338, 356, 362, 372, 375, 380, 399, 399, 403, 426, 443, 455, 465, 474, 487, 499, 515, 535, 544, 562, 593, 605, 617, 633, 650, 755, 760, 761, 791], "ζ = 1/2": [113, 113, 140, 140, 148, 148, 170, 170, 175, 175, 203, 203, 224, 224, 230, 230, 238, 238, 242, 242, 259, 259, 280, 280, 297, 297, 302, 302, 339, 339, 344, 344, 354, 354, 372, 372, 387, 387, 417, 417, 436, 436, 441, 441, 523, 523, 530, 530, 554, 554, 554, 554, 570, 570, 641, 641, 761, 761, 780, 780]}}, "density_of_states": {"bin_width_cm-1": 40, "percent_of_modes": [0, 0, 2, 7, 10, 9, 9, 8, 9, 9, 6, 5, 4, 7, 3, 5, 1, 0, 2, 5]}, "mean_frequency_cm-1": 368, "mean_frequency_by_element_cm-1": {"Ca": 228, "Ge": 277, "O": 445}, "debye_temperature_of_the_mean_frequency_K": 705, "widest_gap_cm-1": 57, "branch_groups": [{"branches": 56, "range_cm-1": [0, 664], "kinetic_energy_percent": {"O": 58, "Ca": 21, "Ge": 21}}, {"branches": 4, "range_cm-1": [721, 794], "kinetic_energy_percent": {"O": 95}}], "zero_point_energy_meV_per_atom": 68.4, "vibrational_free_energy_meV_per_atom": {"50 K": 68, "100 K": 67, "200 K": 61, "298 K": 46, "600 K": -33, "1000 K": -193}, "vibrational_entropy_J_per_K_mol_atoms": {"50 K": 0.5, "100 K": 3.1, "200 K": 10.4, "298 K": 17.2, "600 K": 32.1, "1000 K": 44.3}, "isochoric_heat_capacity_J_per_K_mol_atoms": {"50 K": 1.5, "100 K": 6.6, "200 K": 14.8, "298 K": 19.0, "600 K": 23.1, "1000 K": 24.2}, "isochoric_specific_heat_at_298_K_J_per_g_K": 0.59, "mean_on_site_force_constant_N_per_m": {"Ca": 143, "Ge": 389, "O": 215}, "rms_displacement_along_one_axis_at_298_K_Å": {"Ca": 0.075, "Ge": 0.051, "O": 0.073}, "rms_displacement_along_one_axis_at_0_K_Å": {"Ca": 0.046, "Ge": 0.032, "O": 0.054}, "rms_displacement_by_axis_at_298_K_Å": {"Ca": {"a": 0.077, "b": 0.074, "c": 0.074}, "Ge": {"a": 0.051, "b": 0.051, "c": 0.052}, "O": {"a": 0.075, "b": 0.073, "c": 0.071}}}, "measured": ["Measured on CaGeO3 (triclinic, P-1): standard entropy 87.4 J/(mol K) (298 K)."], "ground_state": {"method": "r²SCAN", "program": "dft", "energy_above_hull_meV_per_atom": 65, "magnetic_order": "none"}, "notes_on_the_results": {"notes": ["The optical frequencies at Γ are without the shift of the longitudinal modes, which takes none above the highest.", "The zone's boundary is listed only where a wave doubles the cell. The softest mode there has 48% of its kinetic energy on Ge, 27% on Ca and 25% on O, and moves the atoms mostly along c.", "The remaining notes are on the crystal's structure and ground state.", "The crystal lies 65 meV per atom above another structure of this formula, one from the Materials Project in space group I4_1/a."]}, "run_times": {"this_property": ["r²SCAN single point (20 atoms, 128 k-points): 15 s on 4 vCPUs (AMD EPYC).", "r²SCAN single point, 80 runs: from 9 s (20 atoms, 128 k-points) to 45 s (40 atoms, 64 k-points) on 16 vCPUs (AMD EPYC), summing to 34 min.", "r²SCAN DFPT permittivity and Born charges with their ground state (20 atoms, 72 k-points, further k-points of its own for the field's response): 26 s on 16 vCPUs (AMD EPYC).", "phonopy, phonon spectrum and thermal properties from given force constants (20 atoms): 10 s on 4 vCPUs (Intel Xeon).", "phonopy, phonon density of states from given force constants (20 atoms): 4 s on 4 vCPUs (Intel Xeon).", "phonopy, phonon dispersion from given force constants (20 atoms): 2 s on 4 vCPUs (Intel Xeon).", "Together these used 9.2 vCPU-hours."]}}